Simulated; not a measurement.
{"formula": "SrZrSiO5", "space_group": "C2/c", "property": "Seebeck coefficient against doping and temperature", "of": {"carriers": "electrons"}, "method": {"name": "Boltzmann equation at a constant relaxation time, on r²SCAN's bands with spin–orbit coupling", "program": "The DFT code and BoltzTraP2 26.3.1", "known_error": "In our only tests with gaps over 1 eV in r²SCAN, on three oxides and TiCoSb, whose gaps reach 2.2 eV, it fell short of all 14 measured coefficients, typically by a third."}, "notes": ["BoltzTraP2 interpolated the bands from 453 k-points that symmetry leaves distinct, and misses further points near the edges by about 2 meV.", "Each mass is that of one parabolic band with as many electrons and the same conductivity or Seebeck coefficient.", "The values without an axis are for grains of all orientations side by side. In so low a symmetry the axes are the conductivity's principal ones, which are found anew at each doping and temperature.", "While one sign of carrier conducts, the coefficient depends on how the relaxation time changes with energy, and not on its length. The second set of values has scattering in proportion to the density of states, which in doped crystals missed measurements by more, nearly always falling short, and sometimes had the wrong sign.", "Doping only moves the Fermi level in the static crystal's bands, which is crude at 10²¹ per cm³. Phonon drag and polarons are left out, and whether the crystal can be so doped or so heated isn't calculated.", "The remaining notes are on the crystal's structure and ground state.", "The gap in r²SCAN is typically 20 to 30% too narrow, by our tests."], "structure": {"cell": {"a": 6.883, "b": 9.187, "c": 7.451, "beta": 113.41}, "sites": [["Sr", "4e", 0, 0.3348, 0.25], ["Zr", "4a", 0, 0, 0], ["Si", "4e", 0, 0.683, 0.25], ["O", "4e", 0, 0.078, 0.25], ["O", "8f", 0.0968, 0.2138, 0.6245], ["O", "8f", 0.1792, 0.4264, 0.9017]], "relaxed_in": "r²SCAN", "starting_structure": "a calculated one from the Alexandria database"}, "values": {"net_doping_per_cm3": [1e+18, 1e+19, 1e+20, 1e+21], "seebeck_coefficient_microvolt_per_K": {"300 K": [-539, -343, -164, -63], "600 K": [-653, -455, -265, -113], "900 K": [-722, -524, -329, -155]}, "seebeck_coefficient_with_scattering_by_density_of_states_microvolt_per_K": {"300 K": [-473, -278, -103, 2], "600 K": [-569, -372, -180, -29], "900 K": [-633, -435, -240, -68]}, "seebeck_coefficient_by_axis_microvolt_per_K": {"best conducting": {"300 K": [-546, -350, -171, -68], "600 K": [-660, -462, -271, -113], "900 K": [-724, -526, -330, -152]}, "second": {"300 K": [-528, -331, -159, -69], "600 K": [-655, -458, -269, -128], "900 K": [-733, -535, -341, -172]}, "third": {"300 K": [-534, -338, -149, -34], "600 K": [-626, -428, -237, -90], "900 K": [-699, -501, -306, -142]}}, "conductivity_over_relaxation_time_1e18_per_ohm_m_s": {"300 K": [0.02, 0.2, 1.9, 13], "600 K": [0.016, 0.16, 1.5, 11], "900 K": [0.012, 0.12, 1.1, 9.1]}, "conductivity_over_relaxation_time_by_axis_1e18_per_ohm_m_s": {"best conducting": {"300 K": [0.035, 0.35, 3.3, 26], "600 K": [0.029, 0.28, 2.8, 21], "900 K": [0.022, 0.22, 2.1, 17]}, "second": {"300 K": [0.013, 0.13, 1.2, 7.8], "600 K": [0.0097, 0.097, 0.92, 7.0], "900 K": [0.0075, 0.075, 0.73, 6.1]}, "third": {"300 K": [0.013, 0.13, 1.2, 5.4], "600 K": [0.0086, 0.085, 0.79, 4.6], "900 K": [0.0057, 0.056, 0.54, 3.8]}}, "fermi_level_above_the_conduction_band_bottom_eV": {"300 K": [-0.1, -0.04, 0.04, 0.18], "600 K": [-0.26, -0.14, -0.02, 0.15], "900 K": [-0.46, -0.28, -0.1, 0.11]}, "conductivity_mass_in_electron_masses": {"300 K": [1.4, 1.4, 1.5, 2.2], "600 K": [1.8, 1.8, 1.9, 2.6], "900 K": [2.4, 2.4, 2.5, 3.1]}, "seebeck_mass_in_electron_masses": {"300 K": [1.4, 1.4, 1.5, 2.2], "600 K": [1.7, 1.7, 1.8, 2.1], "900 K": [2.0, 2.0, 2.0, 2.1]}, "highest_power_factor_over_relaxation_time_1e10_W_per_m_K2_s": {"300 K": 5.5, "600 K": 15, "900 K": 22}, "doping_at_that_power_factor_per_cm3": {"300 K": 7e+20, "600 K": 6e+20, "900 K": 9e+20}, "seebeck_coefficient_at_that_power_factor_microvolt_per_K": {"300 K": -76, "600 K": -145, "900 K": -165}, "with_a_coefficient_of_at_least_100_microvolt_per_K": {"highest_power_factor_over_relaxation_time_1e10_W_per_m_K2_s": {"300 K": 5.4}, "doping_at_that_power_factor_per_cm3": {"300 K": 3e+20}, "seebeck_coefficient_at_that_power_factor_microvolt_per_K": {"300 K": -102}}, "gap_of_these_bands_eV": 4.93}, "ground_state": {"method": "r²SCAN", "program": "dft", "energy_above_hull_meV_per_atom": 18, "magnetic_order": "none"}, "notes_on_the_results": {"notes": ["The bands have a gap of 4.93 eV, against a gap of 4.94 eV without spin–orbit coupling.", "Within 0.3 eV of their bottom, the conduction bands have minima at Γ (one valley).", "The highest power factor is sought among the dopings of 10¹⁷ to 10²¹ per cm³ that give the coefficient the carriers' own sign, and leave the Fermi level within 0.5 eV of the gap. At 300 K its coefficient is under 100 μV/K in size, so the carriers' own conduction of heat would leave a poor thermoelectric."]}, "run_times": {"this_property": ["r²SCAN+SOC single point with band energies, 3 runs (16 atoms, 45 k-points): from 19 s (bands at 54 k-points) to 73 s (bands at 262 k-points) on 16 vCPUs (AMD EPYC), summing to 2.3 min.", "BoltzTraP2, band interpolation and Boltzmann transport (16 atoms, 16 bands, 453 irreducible k-points): 7 s on 4 vCPUs (Intel Xeon).", "BoltzTraP2, band interpolation and search for valleys (16 atoms, 16 bands, 453 irreducible k-points): 4 s on 4 vCPUs (Intel Xeon).", "Together these used 38 vCPU-minutes."]}}